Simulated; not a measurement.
{"formula": "BeI2", "space_group": "I4_1/acd", "property": "relaxed structure and ground state", "method": {"name": "r²SCAN", "program": "ABINIT 10.8.3", "in_general": "The crystal is relaxed with density functional theory in ABINIT, a plane-wave PAW code, using r²SCAN, a meta-GGA functional, with spin. DFT starts from a learned potential's guess (PET-MAD or PET-OMat) where that lies near the starting structure, and from the starting structure too where the guess goes far. A few collinear magnetic orders are tried wherever a moment survives, and the relaxation keeps the starting symmetry unless such an order lowers it. All this is at 0 K, for perfectly ordered crystals, without zero-point energy, spin–orbit coupling, a Hubbard U or long-range dispersion forces. ABINIT's PAW files are the JTH set, which was made with PBE.", "caveats": ["Spin–orbit coupling, which is left out, may narrow this gap. In our tests on 207 iodides, pooled over methods from PBE and r²SCAN to hybrids and G₀W₀, it took 0.2 eV off the gap in the median, and up to 0.5."]}, "values": {"volume_Å3_per_atom": 35.66, "density_g_per_cm3": 4.08, "formation_energy_eV_per_atom": -0.671, "band_gap_eV": 4.6, "least_direct_gap_eV": 4.6, "magnetic_order": "none"}, "structure": {"origin_choice": 2, "cell": {"a": 12.694, "c": 21.245}, "sites": [["Be", "32g", 0.0863, 0.1261, 0.3114], ["I", "16d", 0, 0.25, 0.0087], ["I", "16e", 0.1893, 0, 0.25], ["I", "32g", 0.0366, 0.0296, 0.8758]], "relaxed_in": "r²SCAN", "starting_structure": "a measured one from the Crystallography Open Database", "before_relaxation": {"space_group": "I4_1/acd", "origin_choice": 2, "cell": {"a": 12.19, "c": 21.325}, "sites": [["Be", "32g", 0.094, 0.127, 0.3118], ["I", "16d", 0, 0.25, 0.0073], ["I", "16e", 0.2057, 0, 0.25], ["I", "32g", 0.0277, 0.0202, 0.8757]]}}, "measured": ["Measured at an unlisted temperature: a = 12.190 Å and c = 21.325 Å (Zhurnal Neorganicheskoi Khimii 45, 1619, 2000; COD 1526855). The relaxed volume is 8.0% larger. In the measured cell, the relaxed fractional coordinates put every atom within 0.20 Å of its measured place."], "notes_on_the_results": {"notes": ["Relaxed BeI₂: space group I4_1/acd, 48 atoms in the primitive cell, 35.66 Å³ per atom, 4.08 g/cm³", "Neighbours: Be has 4 I (1 at 2.41, 2 at 2.43 and 1 at 2.44 Å) [BeI₄ tetrahedron, angles 103 to 113°]. I1 has 2 Be at 2.43 Å (104° apart). I2 has 2 Be at 2.44 Å (115° apart). I3 has 2 Be at 2.41 and 2.43 Å (105° apart). The shortest Be–Be distance is 3.83 Å.", "Formation energy: −0.671 eV per atom, from hcp Be (space group P6_3/mmc) and solid I₂ (space group Cmce).", "Magnetism: no moments survive from a start with parallel spins.", "Band gap (r²SCAN): 4.60 eV, direct, at Γ. Spin–orbit coupling, which is left out, may narrow this gap. In our tests on 207 iodides, pooled over methods from PBE and r²SCAN to hybrids and G₀W₀, it took 0.2 eV off the gap in the median, and up to 0.5."]}, "run_times": {"this_calculation": ["The learned potential PET-MAD, first guess at the structure, which DFT may not use (48 atoms): 15 s on 4 vCPUs (AMD EPYC).", "ABINIT, r²SCAN single point (48 atoms, 9 k-points, spin-polarised, light settings): 40 min on 16 vCPUs (Intel Xeon).", "The learned potential PET-OMat, finite-difference Hessian to precondition DFT's relaxation, 3 runs (48 atoms): 9 to 12 s each on 4 vCPUs, summing to 31 s.", "ABINIT, r²SCAN relaxation, 3 runs (48 atoms): from 62 min (9 k-points, 4 steps) to 1.7 h (16 k-points, 3 steps) on 16 vCPUs (Intel Xeon), summing to 3.8 h.", "ABINIT, r²SCAN single point with band energies (48 atoms, 2×2×2 k-mesh, bands at 21 k-points): 59 min on 16 vCPUs (Intel Xeon).", "Together these used 87 vCPU-hours."]}}